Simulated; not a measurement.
{"formula": "Y3Zn2", "space_group": "P4/mmm", "property": "electric field gradients and quadrupole couplings", "method": {"name": "r²SCAN", "program": "dft", "known_error": "In our tests on 74 crystals, 83 quadrupole couplings of various elements lay typically 10% from the measured ones, and within 25% four times in five, though small ones can be far off."}, "notes": ["The gradients are for atoms at rest. Vzz is the tensor's principal value of largest size. A coupling is the size of eQVzz/h, for the isotope's tabulated quadrupole moment Q (Stone, IAEA, INDC(NDS)-0833, 2021). A site's number counts its element's sites in the structure's order."], "caution": "Some of these results are doubtful; see the notes after them.", "structure": {"cell": {"a": 3.561, "c": 19.643}, "sites": [["Y", "1a", 0, 0, 0], ["Y", "1d", 0.5, 0.5, 0.5], ["Y", "2g", 0, 0, 0.1813], ["Y", "2g", 0, 0, 0.3621], ["Zn", "2h", 0.5, 0.5, 0.0921], ["Zn", "2h", 0.5, 0.5, 0.2719]], "relaxed_in": "r²SCAN", "starting_structure": "a calculated one from the Alexandria database"}, "values": {"sites": {"Y1": {"Vzz_1e21_V_per_m2": -0.38, "asymmetry": 0.0}, "Y2": {"Vzz_1e21_V_per_m2": -2.13, "asymmetry": 0.0}, "Y3": {"Vzz_1e21_V_per_m2": 0.68, "asymmetry": 0.0}, "Y4": {"Vzz_1e21_V_per_m2": -2.99, "asymmetry": 0.0}, "Zn1": {"Vzz_1e21_V_per_m2": -0.26, "asymmetry": 0.0, "Vzz_axis": "along c", "isotope": "67Zn", "quadrupole_coupling_size_MHz": 0.754, "highest_NQR_line_MHz": 0.226}, "Zn2": {"Vzz_1e21_V_per_m2": -0.07, "asymmetry": 0.0, "Vzz_axis": "along c", "isotope": "67Zn", "quadrupole_coupling_size_MHz": 0.219, "highest_NQR_line_MHz": 0.066}}}, "ground_state": {"method": "r²SCAN", "program": "dft", "energy_above_hull_meV_per_atom": 24, "magnetic_order": "none"}, "notes_on_the_results": {"notes": ["At Zn1, a coarser mesh of k-points changes the gradient by 5%.", "At Zn2, a coarser mesh of k-points changes the gradient by 11%.", "At Y1, Y2, Y3 and Y4, a coarser mesh of k-points may change the gradient by up to a quarter, or by 0.04 × 10²¹ V/m² where it is small."]}, "run_times": {"this_property": ["r²SCAN single point with electric field gradients, 2 runs (10 atoms): 12 s (784 k-points) and 15 s (1,536 k-points) on 16 vCPUs (AMD EPYC)."]}}